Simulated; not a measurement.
{"material": "amorphous Ba₀.₈Ti₀.₂O₁.₂ on GaN", "family": "amorphous insulators on GaN and silicon carbide", "design": {"channel": "GaN", "host": "Ba", "guest": "Ti", "share": 0.2, "nitrogen": 0}, "what": "one periodic stack of amorphous Ba₀.₈Ti₀.₂O₁.₂ and GaN(0001), with two interfaces", "formula": "Ba36Ga120Ti9H18N120O63", "method": "Quenched from the melt with the learned potential PET-MAD, and partly relaxed in r²SCAN with the channel's inner planes held. The barriers use this stack's line-up, HSE06 edges for the channel, and dielectric-dependent PBE0 edges for the vibrating glass. The channel is two mirrored halves, whose backs are capped with hydrogen and face each other across a gap.", "check_against_measurements": {"summary": "Barriers for holes were compared with 18 photoemission values from three groups, mostly of simple oxides on GaN. A change of insulator within one group's values was 0.63 eV off, against 1.03 eV for predicting no change, but among the metal oxides alone it was hardly better than predicting no change. Barriers for electrons failed the same check (1.6 eV off, no better than no change), and oxynitrides, the interface's own dipole and the other properties are unchecked.", "properties": {"barrier for holes": {"bar": "missed, with an error in a change of 0.63 eV, where 0.5 was allowed and predicting no change gives 1.03", "least_change_taken_as_resolved": "0.65 eV"}}, "failed": {"barrier for electrons": "an error in a change of 1.63 eV, against a bar of 0.50 and 1.60 for predicting no change"}}, "known_limit": "Against 12 measured cases on GaN and SiC, ten of this method's conduction edges were within about 0.8 eV, as often high as low. MgO's was about 3 eV too low, and that of an oxide of Al and Ti 1.5 eV too high. So a change in the barrier for electrons between insulators was no better than predicting none.", "caveats": ["By our own rule, a cell is partly crystallised if its cations' strongest Bragg peak is over half a perfect crystal's. Glassy ones have 0.15 to 0.4 of it, and some lie between.", "The hybrid's gaps of these glasses can miss those of real films by about 2 eV either way. Silica's is 9.9 eV against a measured 8.9 (Afanas'ev and Stesmans, 2000), and MgO's barriers on GaN are 2.3 eV for holes and 0.1 for electrons, against a measured 1.2 and 2.8 (Supardan and colleagues, 2019)."], "quench_ps": 13.8, "partly_crystallised": false, "strongest_bragg_peak_of_the_cations": 0.271, "barriers_ev": {"electrons": 1.18, "holes": 0.314}, "r2scan_gap_at_one_k_point_ev": 1.638, "largest_force_left_ev_angstrom": 0.063, "structure_from_learned_potential": {"lattice_angstrom": [[9.567, 5.524, 0.0], [-9.567, 5.524, 0.0], [0.0, 0.0, 53.17]], "sites_fractional": [["Ga", 0.9802, 0.4813, 0.5266], ["Ga", 0.1608, 0.826, 0.5284], ["Ga", 0.0069, 0.0076, 0.5278], ["Ga", 0.1698, 0.3351, 0.5301], ["Ga", 0.3365, 0.6674, 0.5302], ["Ga", 0.3552, 0.1653, 0.5246], ["Ga", 0.498, 0.4934, 0.5282], ["Ga", 0.6698, 0.854, 0.5305], ["Ga", 0.4953, 0.0133, 0.5238], ["Ga", 0.6672, 0.3217, 0.5281], ["Ga", 0.8264, 0.6674, 0.5273], ["Ga", 0.8379, 0.1851, 0.5261], ["N", 0.1583, 0.6561, 0.5183], ["N", 0.3192, 0.986, 0.5131], ["N", 0.181, 0.171, 0.5175], ["N", 0.3344, 0.5007, 0.5166], ["N", 0.4979, 0.8413, 0.5167], ["N", 0.5104, 0.3377, 0.5139], ["N", 0.6617, 0.6756, 0.5178], ["N", 0.8412, 0.0134, 0.5169], ["N", 0.668, 0.1641, 0.513], ["N", 0.8257, 0.5017, 0.5154], ["N", 0.9972, 0.8338, 0.5162], ["N", 0.0103, 0.3354, 0.5141], ["Ga", 0.1662, 0.6652, 0.4799], ["Ga", 0.3308, 0.9977, 0.4772], ["Ga", 0.1685, 0.1681, 0.4796], ["Ga", 0.333, 0.4998, 0.4797], ["Ga", 0.4998, 0.8333, 0.4795], ["Ga", 0.5021, 0.335, 0.478], ["Ga", 0.6654, 0.668, 0.4799], ["Ga", 0.8338, 0.0012, 0.4794], ["Ga", 0.6673, 0.1671, 0.4772], ["Ga", 0.8319, 0.5003, 0.4787], ["Ga", 0.0, 0.8334, 0.4792], ["Ga", 0.0021, 0.3337, 0.478], ["N", 0.0, 0.5, 0.4668], ["N", 0.1667, 0.8333, 0.4668], ["N", 0.0, 0.0, 0.4668], ["N", 0.1667, 0.3333, 0.4668], ["N", 0.3333, 0.6667, 0.4668], ["N", 0.3333, 0.1667, 0.4668], ["N", 0.5, 0.5, 0.4668], ["N", 0.6667, 0.8333, 0.4668], ["N", 0.5, 0.0, 0.4668], ["N", 0.6667, 0.3333, 0.4668], ["N", 0.8333, 0.6667, 0.4668], ["N", 0.8333, 0.1667, 0.4668], ["Ga", 0.0, 0.5, 0.43], ["Ga", 0.1667, 0.8333, 0.43], ["Ga", 0.0, 0.0, 0.43], ["Ga", 0.1667, 0.3333, 0.43], ["Ga", 0.3333, 0.6667, 0.43], ["Ga", 0.3333, 0.1667, 0.43], ["Ga", 0.5, 0.5, 0.43], ["Ga", 0.6667, 0.8333, 0.43], ["Ga", 0.5, 0.0, 0.43], ["Ga", 0.6667, 0.3333, 0.43], ["Ga", 0.8333, 0.6667, 0.43], ["Ga", 0.8333, 0.1667, 0.43], ["N", 0.1667, 0.6667, 0.418], ["N", 0.3333, 1.0, 0.418], ["N", 0.1667, 0.1667, 0.418], ["N", 0.3333, 0.5, 0.418], ["N", 0.5, 0.8333, 0.418], ["N", 0.5, 0.3333, 0.418], ["N", 0.6667, 0.6667, 0.418], ["N", 0.8333, 1.0, 0.418], ["N", 0.6667, 0.1667, 0.418], ["N", 0.8333, 0.5, 0.418], ["N", 0.0, 0.8333, 0.418], ["N", 1.0, 0.3333, 0.418], ["Ga", 0.1667, 0.6667, 0.3812], ["Ga", 0.3333, 1.0, 0.3812], ["Ga", 0.1667, 0.1667, 0.3812], ["Ga", 0.3333, 0.5, 0.3812], ["Ga", 0.5, 0.8333, 0.3812], ["Ga", 0.5, 0.3333, 0.3812], ["Ga", 0.6667, 0.6667, 0.3812], ["Ga", 0.8333, 1.0, 0.3812], ["Ga", 0.6667, 0.1667, 0.3812], ["Ga", 0.8333, 0.5, 0.3812], ["Ga", 0.0, 0.8333, 0.3812], ["Ga", 1.0, 0.3333, 0.3812], ["N", 0.0, 0.5, 0.3691], ["N", 0.1667, 0.8333, 0.3691], ["N", 0.0, 0.0, 0.3691], ["N", 0.1667, 0.3333, 0.3691], ["N", 0.3333, 0.6667, 0.3691], ["N", 0.3333, 0.1667, 0.3691], ["N", 0.5, 0.5, 0.3691], ["N", 0.6667, 0.8333, 0.3691], ["N", 0.5, 0.0, 0.3691], ["N", 0.6667, 0.3333, 0.3691], ["N", 0.8333, 0.6667, 0.3691], ["N", 0.8333, 0.1667, 0.3691], ["Ga", 0.0, 0.5, 0.3323], ["Ga", 0.1667, 0.8333, 0.3323], ["Ga", 0.0, 0.0, 0.3323], ["Ga", 0.1667, 0.3333, 0.3323], ["Ga", 0.3333, 0.6667, 0.3323], ["Ga", 0.3333, 0.1667, 0.3323], ["Ga", 0.5, 0.5, 0.3323], ["Ga", 0.6667, 0.8333, 0.3323], ["Ga", 0.5, 0.0, 0.3323], ["Ga", 0.6667, 0.3333, 0.3323], ["Ga", 0.8333, 0.6667, 0.3323], ["Ga", 0.8333, 0.1667, 0.3323], ["N", 0.1667, 0.6667, 0.3203], ["N", 0.3333, 1.0, 0.3203], ["N", 0.1667, 0.1667, 0.3203], ["N", 0.3333, 0.5, 0.3203], ["N", 0.5, 0.8333, 0.3203], ["N", 0.5, 0.3333, 0.3203], ["N", 0.6667, 0.6667, 0.3203], ["N", 0.8333, 1.0, 0.3203], ["N", 0.6667, 0.1667, 0.3203], ["N", 0.8333, 0.5, 0.3203], ["N", 0.0, 0.8333, 0.3203], ["N", 1.0, 0.3333, 0.3203], ["H", 0.3333, 1.0, 0.3011], ["H", 0.1667, 0.1667, 0.3011], ["H", 0.3333, 0.5, 0.3011], ["H", 0.5, 0.8333, 0.3011], ["H", 0.6667, 0.6667, 0.3011], ["H", 0.6667, 0.1667, 0.3011], ["H", 0.8333, 0.5, 0.3011], ["H", 0.0, 0.8333, 0.3011], ["H", 1.0, 0.3333, 0.3011], ["Ga", 0.0188, 0.5034, 0.0005], ["Ga", 0.1655, 0.8316, 0.9978], ["Ga", 0.0012, 0.0044, 0.0004], ["Ga", 0.1669, 0.3488, 0.0065], ["Ga", 0.3156, 0.6483, 0.0025], ["Ga", 0.3342, 0.1833, 0.9979], ["Ga", 0.5, 0.51, 1.0], ["Ga", 0.6632, 0.8315, 0.9983], ["Ga", 0.4962, 0.9986, 0.9996], ["Ga", 0.6691, 0.334, 0.9999], ["Ga", 0.8367, 0.6719, 0.9983], ["Ga", 0.8305, 0.1648, 0.999], ["N", 0.1667, 0.6743, 0.0142], ["N", 0.3314, 0.0079, 0.0097], ["N", 0.1648, 0.1747, 0.012], ["N", 0.338, 0.5012, 0.0159], ["N", 0.491, 0.8253, 0.0098], ["N", 0.5055, 0.3425, 0.0112], ["N", 0.6715, 0.6712, 0.0119], ["N", 0.8296, 0.9995, 0.0114], ["N", 0.6643, 0.1644, 0.012], ["N", 0.8426, 0.5037, 0.009], ["N", 0.0027, 0.8372, 0.0113], ["N", 0.9898, 0.3277, 0.0137], ["Ga", 0.1665, 0.6683, 0.0499], ["Ga", 0.3325, 0.0008, 0.0476], ["Ga", 0.1668, 0.1662, 0.0491], ["Ga", 0.3355, 0.5011, 0.0513], ["Ga", 0.4995, 0.8325, 0.0482], ["Ga", 0.5004, 0.3344, 0.0482], ["Ga", 0.6678, 0.6677, 0.0484], ["Ga", 0.8327, 0.9999, 0.0484], ["Ga", 0.6666, 0.1664, 0.0487], ["Ga", 0.8348, 0.5012, 0.0478], ["Ga", 0.0006, 0.8332, 0.0482], ["Ga", 0.9968, 0.3321, 0.0501], ["N", 0.0, 0.5, 0.0609], ["N", 0.1667, 0.8333, 0.0609], ["N", 0.0, 0.0, 0.0609], ["N", 0.1667, 0.3333, 0.0609], ["N", 0.3333, 0.6667, 0.0609], ["N", 0.3333, 0.1667, 0.0609], ["N", 0.5, 0.5, 0.0609], ["N", 0.6667, 0.8333, 0.0609], ["N", 0.5, 0.0, 0.0609], ["N", 0.6667, 0.3333, 0.0609], ["N", 0.8333, 0.6667, 0.0609], ["N", 0.8333, 0.1667, 0.0609], ["Ga", 0.0, 0.5, 0.0977], ["Ga", 0.1667, 0.8333, 0.0977], ["Ga", 0.0, 0.0, 0.0977], ["Ga", 0.1667, 0.3333, 0.0977], ["Ga", 0.3333, 0.6667, 0.0977], ["Ga", 0.3333, 0.1667, 0.0977], ["Ga", 0.5, 0.5, 0.0977], ["Ga", 0.6667, 0.8333, 0.0977], ["Ga", 0.5, 0.0, 0.0977], ["Ga", 0.6667, 0.3333, 0.0977], ["Ga", 0.8333, 0.6667, 0.0977], ["Ga", 0.8333, 0.1667, 0.0977], ["N", 0.1667, 0.6667, 0.1097], ["N", 0.3333, 1.0, 0.1097], ["N", 0.1667, 0.1667, 0.1097], ["N", 0.3333, 0.5, 0.1097], ["N", 0.5, 0.8333, 0.1097], ["N", 0.5, 0.3333, 0.1097], ["N", 0.6667, 0.6667, 0.1097], ["N", 0.8333, 1.0, 0.1097], ["N", 0.6667, 0.1667, 0.1097], ["N", 0.8333, 0.5, 0.1097], ["N", 0.0, 0.8333, 0.1097], ["N", 1.0, 0.3333, 0.1097], ["Ga", 0.1667, 0.6667, 0.1465], ["Ga", 0.3333, 1.0, 0.1465], ["Ga", 0.1667, 0.1667, 0.1465], ["Ga", 0.3333, 0.5, 0.1465], ["Ga", 0.5, 0.8333, 0.1465], ["Ga", 0.5, 0.3333, 0.1465], ["Ga", 0.6667, 0.6667, 0.1465], ["Ga", 0.8333, 1.0, 0.1465], ["Ga", 0.6667, 0.1667, 0.1465], ["Ga", 0.8333, 0.5, 0.1465], ["Ga", 0.0, 0.8333, 0.1465], ["Ga", 1.0, 0.3333, 0.1465], ["N", 0.0, 0.5, 0.1586], ["N", 0.1667, 0.8333, 0.1586], ["N", 0.0, 0.0, 0.1586], ["N", 0.1667, 0.3333, 0.1586], ["N", 0.3333, 0.6667, 0.1586], ["N", 0.3333, 0.1667, 0.1586], ["N", 0.5, 0.5, 0.1586], ["N", 0.6667, 0.8333, 0.1586], ["N", 0.5, 0.0, 0.1586], ["N", 0.6667, 0.3333, 0.1586], ["N", 0.8333, 0.6667, 0.1586], ["N", 0.8333, 0.1667, 0.1586], ["Ga", 0.0, 0.5, 0.1954], ["Ga", 0.1667, 0.8333, 0.1954], ["Ga", 0.0, 0.0, 0.1954], ["Ga", 0.1667, 0.3333, 0.1954], ["Ga", 0.3333, 0.6667, 0.1954], ["Ga", 0.3333, 0.1667, 0.1954], ["Ga", 0.5, 0.5, 0.1954], ["Ga", 0.6667, 0.8333, 0.1954], ["Ga", 0.5, 0.0, 0.1954], ["Ga", 0.6667, 0.3333, 0.1954], ["Ga", 0.8333, 0.6667, 0.1954], ["Ga", 0.8333, 0.1667, 0.1954], ["N", 0.1667, 0.6667, 0.2074], ["N", 0.3333, 1.0, 0.2074], ["N", 0.1667, 0.1667, 0.2074], ["N", 0.3333, 0.5, 0.2074], ["N", 0.5, 0.8333, 0.2074], ["N", 0.5, 0.3333, 0.2074], ["N", 0.6667, 0.6667, 0.2074], ["N", 0.8333, 1.0, 0.2074], ["N", 0.6667, 0.1667, 0.2074], ["N", 0.8333, 0.5, 0.2074], ["N", 0.0, 0.8333, 0.2074], ["N", 1.0, 0.3333, 0.2074], ["H", 0.3333, 1.0, 0.2266], ["H", 0.1667, 0.1667, 0.2266], ["H", 0.3333, 0.5, 0.2266], ["H", 0.5, 0.8333, 0.2266], ["H", 0.6667, 0.6667, 0.2266], ["H", 0.6667, 0.1667, 0.2266], ["H", 0.8333, 0.5, 0.2266], ["H", 0.0, 0.8333, 0.2266], ["H", 1.0, 0.3333, 0.2266], ["O", 0.6949, 0.208, 0.6844], ["O", 0.7929, 0.2927, 0.7481], ["Ba", 0.2369, 0.5134, 0.8761], ["Ba", 0.1356, 0.7702, 0.6317], ["O", 0.5314, 0.9583, 0.7346], ["Ba", 0.9941, 0.1176, 0.8157], ["O", 0.6615, 0.3118, 0.965], ["Ba", 0.2779, 0.9865, 0.8092], ["O", 0.155, 0.2407, 0.8532], ["O", 0.6833, 0.8513, 0.963], ["Ti", 0.1983, 0.3533, 0.7142], ["Ba", 0.9332, 0.4198, 0.6692], ["O", 0.3471, 0.821, 0.7779], ["O", 0.9772, 0.8344, 0.6067], ["O", 0.6813, 0.1554, 0.6076], ["O", 0.8392, 0.1892, 0.9636], ["O", 0.6807, 0.9047, 0.564], ["O", 0.4814, 0.1458, 0.5499], ["O", 0.8711, 0.8712, 0.9179], ["Ba", 0.8252, 0.7146, 0.8172], ["O", 0.1305, 0.3662, 0.684], ["O", 0.1689, 0.5015, 0.9787], ["O", 0.4025, 0.556, 0.8077], ["O", 0.6216, 0.4803, 0.7453], ["O", 0.9618, 0.8399, 0.7771], ["Ba", 0.8838, 0.117, 0.5926], ["O", 0.74, 0.5443, 0.9059], ["Ba", 0.7422, 0.0429, 0.7063], ["Ba", 0.892, 0.6273, 0.7497], ["Ba", 0.7471, 0.4076, 0.872], ["O", 0.1654, 0.7937, 0.9644], ["O", 0.6222, 0.8151, 0.6799], ["O", 0.0457, 0.2528, 0.7371], ["Ba", 0.379, 0.6581, 0.6613], ["O", 0.9909, 0.5101, 0.6231], ["O", 0.1491, 0.6931, 0.6806], ["O", 0.8387, 0.332, 0.5506], ["Ba", 0.7669, 0.4133, 0.5965], ["Ba", 0.3986, 0.4246, 0.7685], ["Ti", 0.67, 0.1642, 0.9505], ["O", 0.2104, 0.9306, 0.8997], ["Ti", 0.0509, 0.7768, 0.6924], ["Ba", 0.5653, 0.2427, 0.7264], ["O", 0.4855, 0.1232, 0.7722], ["Ba", 0.2822, 0.7288, 0.7291], ["Ba", 0.136, 0.2911, 0.9483], ["O", 0.3697, 0.4713, 0.6167], ["O", 0.0559, 0.8444, 0.8446], ["Ba", 0.179, 0.5728, 0.8006], ["Ba", 0.4146, 0.7001, 0.9412], ["Ba", 0.5576, 0.4353, 0.9394], ["Ba", 0.3965, 0.3438, 0.834], ["Ba", 0.1772, 0.1798, 0.6603], ["Ti", 0.8433, 0.8604, 0.951], ["Ba", 0.427, 0.9646, 0.8772], ["Ba", 0.1877, 0.5154, 0.5937], ["Ba", 0.5441, 0.0908, 0.6455], ["O", 0.3839, 0.8222, 0.6263], ["Ba", 0.3077, 0.0181, 0.9422], ["O", 0.1371, 0.3158, 0.5642], ["Ba", 0.6772, 0.7181, 0.8816], ["O", 0.3227, 0.2234, 0.9647], ["O", 0.9993, 0.0063, 0.9653], ["O", 0.269, 0.2396, 0.7128], ["Ti", 0.0775, 0.6923, 0.8503], ["O", 0.0714, 0.9063, 0.6688], ["O", 0.3635, 0.682, 0.5641], ["O", 0.6602, 0.5489, 0.6238], ["O", 0.2869, 0.4682, 0.9184], ["Ti", 0.4855, 0.4295, 0.6351], ["O", 0.0703, 0.5278, 0.7539], ["Ba", 0.5352, 0.8038, 0.8262], ["O", 0.5192, 0.0076, 0.9645], ["O", 0.7922, 0.8911, 0.8416], ["Ti", 0.9659, 0.3391, 0.7567], ["O", 0.8374, 0.6736, 0.5626], ["O", 0.6419, 0.5261, 0.8491], ["O", 0.8677, 0.6453, 0.6948], ["O", 0.4872, 0.4421, 0.5612], ["O", 0.4632, 0.7512, 0.8811], ["O", 0.1593, 0.8368, 0.5642], ["O", 0.0153, 0.9993, 0.5629], ["Ti", 0.5106, 0.9738, 0.7685], ["O", 0.621, 0.1591, 0.9187], ["Ba", 0.6971, 0.2507, 0.8036], ["Ba", 0.991, 0.6854, 0.9226], ["O", 0.9552, 0.0847, 0.6359], ["O", 0.9684, 0.308, 0.79], ["O", 0.3376, 0.5234, 0.725], ["O", 0.0363, 0.5926, 0.8797], ["Ba", 0.3021, 0.2313, 0.583], ["Ba", 0.6012, 0.5941, 0.7043], ["Ba", 0.473, 0.9369, 0.5828], ["O", 0.9601, 0.565, 0.8275], ["O", 0.2347, 0.1845, 0.7922], ["O", 0.472, 0.5556, 0.9685], ["O", 0.1139, 0.8364, 0.7238], ["Ba", 0.5923, 0.6599, 0.5849], ["O", 0.6449, 0.0056, 0.7914], ["Ti", 0.9957, 0.8333, 0.5742], ["O", 0.4216, 0.2428, 0.6287], ["Ba", 0.8284, 0.8348, 0.6481], ["Ba", 0.0546, 0.0084, 0.8782], ["Ba", 0.1181, 0.0428, 0.7513], ["O", 0.831, 0.6962, 0.9633], ["O", 0.4559, 0.4589, 0.6671], ["O", 0.4959, 0.1437, 0.8369], ["O", 0.2551, 0.7479, 0.8397]]}, "structure_after_r2scan": {"lattice_angstrom": [[9.567, 5.524, 0.0], [-9.567, 5.524, 0.0], [0.0, 0.0, 53.17]], "sites_fractional": [["Ga", 0.98, 0.4799, 0.5266], ["Ga", 0.1602, 0.8239, 0.528], ["Ga", 0.0051, 0.004, 0.5285], ["Ga", 0.1676, 0.331, 0.5298], ["Ga", 0.3351, 0.6633, 0.53], ["Ga", 0.3542, 0.1618, 0.5247], ["Ga", 0.4963, 0.4895, 0.5282], ["Ga", 0.6679, 0.8484, 0.5312], ["Ga", 0.4947, 0.0116, 0.5246], ["Ga", 0.6689, 0.3218, 0.5279], ["Ga", 0.8258, 0.6651, 0.5275], ["Ga", 0.837, 0.183, 0.5267], ["N", 0.158, 0.6541, 0.518], ["N", 0.3194, 0.9837, 0.5129], ["N", 0.1794, 0.1669, 0.5175], ["N", 0.3329, 0.4971, 0.5164], ["N", 0.4975, 0.8393, 0.5171], ["N", 0.5097, 0.3338, 0.5139], ["N", 0.6605, 0.6718, 0.5177], ["N", 0.8393, 0.0104, 0.5175], ["N", 0.6671, 0.1623, 0.5132], ["N", 0.8263, 0.5006, 0.5151], ["N", 0.9963, 0.8318, 0.5161], ["N", 0.008, 0.3329, 0.514], ["Ga", 0.166, 0.6648, 0.48], ["Ga", 0.331, 0.9975, 0.4773], ["Ga", 0.1683, 0.1673, 0.4798], ["Ga", 0.3328, 0.4993, 0.4797], ["Ga", 0.4998, 0.8336, 0.4798], ["Ga", 0.5021, 0.3347, 0.4781], ["Ga", 0.6652, 0.6677, 0.4801], ["Ga", 0.8337, 0.0012, 0.4799], ["Ga", 0.6672, 0.1668, 0.4774], ["Ga", 0.832, 0.5003, 0.4786], ["Ga", 0.9998, 0.8332, 0.4793], ["Ga", 0.0018, 0.3334, 0.4781], ["N", 0.0, 0.5, 0.4668], ["N", 0.1667, 0.8333, 0.4668], ["N", 0.0, 0.0, 0.4668], ["N", 0.1667, 0.3333, 0.4668], ["N", 0.3333, 0.6667, 0.4668], ["N", 0.3333, 0.1667, 0.4668], ["N", 0.5, 0.5, 0.4668], ["N", 0.6667, 0.8333, 0.4668], ["N", 0.5, 0.0, 0.4668], ["N", 0.6667, 0.3333, 0.4668], ["N", 0.8333, 0.6667, 0.4668], ["N", 0.8333, 0.1667, 0.4668], ["Ga", 0.0, 0.5, 0.43], ["Ga", 0.1667, 0.8333, 0.43], ["Ga", 0.0, 0.0, 0.43], ["Ga", 0.1667, 0.3333, 0.43], ["Ga", 0.3333, 0.6667, 0.43], ["Ga", 0.3333, 0.1667, 0.43], ["Ga", 0.5, 0.5, 0.43], ["Ga", 0.6667, 0.8333, 0.43], ["Ga", 0.5, 0.0, 0.43], ["Ga", 0.6667, 0.3333, 0.43], ["Ga", 0.8333, 0.6667, 0.43], ["Ga", 0.8333, 0.1667, 0.43], ["N", 0.1667, 0.6667, 0.418], ["N", 0.3333, 1.0, 0.418], ["N", 0.1667, 0.1667, 0.418], ["N", 0.3333, 0.5, 0.418], ["N", 0.5, 0.8333, 0.418], ["N", 0.5, 0.3333, 0.418], ["N", 0.6667, 0.6667, 0.418], ["N", 0.8333, 1.0, 0.418], ["N", 0.6667, 0.1667, 0.418], ["N", 0.8333, 0.5, 0.418], ["N", 0.0, 0.8333, 0.418], ["N", 1.0, 0.3333, 0.418], ["Ga", 0.1667, 0.6667, 0.3812], ["Ga", 0.3333, 1.0, 0.3812], ["Ga", 0.1667, 0.1667, 0.3812], ["Ga", 0.3333, 0.5, 0.3812], ["Ga", 0.5, 0.8333, 0.3812], ["Ga", 0.5, 0.3333, 0.3812], ["Ga", 0.6667, 0.6667, 0.3812], ["Ga", 0.8333, 1.0, 0.3812], ["Ga", 0.6667, 0.1667, 0.3812], ["Ga", 0.8333, 0.5, 0.3812], ["Ga", 0.0, 0.8333, 0.3812], ["Ga", 1.0, 0.3333, 0.3812], ["N", 0.0, 0.5, 0.3691], ["N", 0.1667, 0.8333, 0.3691], ["N", 0.0, 0.0, 0.3691], ["N", 0.1667, 0.3333, 0.3691], ["N", 0.3333, 0.6667, 0.3691], ["N", 0.3333, 0.1667, 0.3691], ["N", 0.5, 0.5, 0.3691], ["N", 0.6667, 0.8333, 0.3691], ["N", 0.5, 0.0, 0.3691], ["N", 0.6667, 0.3333, 0.3691], ["N", 0.8333, 0.6667, 0.3691], ["N", 0.8333, 0.1667, 0.3691], ["Ga", 0.0, 0.5, 0.3323], ["Ga", 0.1667, 0.8333, 0.3323], ["Ga", 0.0, 0.0, 0.3323], ["Ga", 0.1667, 0.3333, 0.3323], ["Ga", 0.3333, 0.6667, 0.3323], ["Ga", 0.3333, 0.1667, 0.3323], ["Ga", 0.5, 0.5, 0.3323], ["Ga", 0.6667, 0.8333, 0.3323], ["Ga", 0.5, 0.0, 0.3323], ["Ga", 0.6667, 0.3333, 0.3323], ["Ga", 0.8333, 0.6667, 0.3323], ["Ga", 0.8333, 0.1667, 0.3323], ["N", 0.1667, 0.6667, 0.3203], ["N", 0.3333, 1.0, 0.3203], ["N", 0.1667, 0.1667, 0.3203], ["N", 0.3333, 0.5, 0.3203], ["N", 0.5, 0.8333, 0.3203], ["N", 0.5, 0.3333, 0.3203], ["N", 0.6667, 0.6667, 0.3203], ["N", 0.8333, 1.0, 0.3203], ["N", 0.6667, 0.1667, 0.3203], ["N", 0.8333, 0.5, 0.3203], ["N", 0.0, 0.8333, 0.3203], ["N", 1.0, 0.3333, 0.3203], ["H", 0.3333, 1.0, 0.3011], ["H", 0.1667, 0.1667, 0.3011], ["H", 0.3333, 0.5, 0.3011], ["H", 0.5, 0.8333, 0.3011], ["H", 0.6667, 0.6667, 0.3011], ["H", 0.6667, 0.1667, 0.3011], ["H", 0.8333, 0.5, 0.3011], ["H", 0.0, 0.8333, 0.3011], ["H", 1.0, 0.3333, 0.3011], ["Ga", 0.0183, 0.5013, 0.0005], ["Ga", 0.1662, 0.8294, 0.9981], ["Ga", 0.0013, 0.0022, 0.0004], ["Ga", 0.1689, 0.351, 0.0049], ["Ga", 0.3172, 0.6485, 0.0018], ["Ga", 0.3341, 0.1788, 0.9979], ["Ga", 0.5023, 0.5076, 0.9996], ["Ga", 0.6649, 0.83, 0.998], ["Ga", 0.4987, 0.9982, 0.9995], ["Ga", 0.6692, 0.3327, 0.9999], ["Ga", 0.8378, 0.6701, 0.9988], ["Ga", 0.8325, 0.165, 0.9993], ["N", 0.1673, 0.6709, 0.0142], ["N", 0.3329, 0.0053, 0.01], ["N", 0.1652, 0.1748, 0.0115], ["N", 0.3403, 0.5018, 0.0155], ["N", 0.493, 0.8248, 0.0098], ["N", 0.5051, 0.3395, 0.0113], ["N", 0.6726, 0.6702, 0.012], ["N", 0.8304, 0.9983, 0.0115], ["N", 0.666, 0.1641, 0.0121], ["N", 0.8427, 0.502, 0.0095], ["N", 0.0039, 0.8362, 0.0117], ["N", 0.9919, 0.3276, 0.0139], ["Ga", 0.1666, 0.6679, 0.0498], ["Ga", 0.3328, 0.0006, 0.0475], ["Ga", 0.1667, 0.167, 0.0486], ["Ga", 0.3354, 0.5009, 0.0508], ["Ga", 0.4995, 0.8321, 0.0479], ["Ga", 0.5003, 0.3343, 0.0481], ["Ga", 0.6677, 0.6675, 0.0483], ["Ga", 0.8326, 0.9997, 0.0482], ["Ga", 0.6668, 0.1663, 0.0486], ["Ga", 0.8349, 0.5008, 0.0478], ["Ga", 0.0007, 0.8332, 0.0483], ["Ga", 0.9975, 0.3321, 0.05], ["N", 0.0, 0.5, 0.0609], ["N", 0.1667, 0.8333, 0.0609], ["N", 0.0, 0.0, 0.0609], ["N", 0.1667, 0.3333, 0.0609], ["N", 0.3333, 0.6667, 0.0609], ["N", 0.3333, 0.1667, 0.0609], ["N", 0.5, 0.5, 0.0609], ["N", 0.6667, 0.8333, 0.0609], ["N", 0.5, 0.0, 0.0609], ["N", 0.6667, 0.3333, 0.0609], ["N", 0.8333, 0.6667, 0.0609], ["N", 0.8333, 0.1667, 0.0609], ["Ga", 0.0, 0.5, 0.0977], ["Ga", 0.1667, 0.8333, 0.0977], ["Ga", 0.0, 0.0, 0.0977], ["Ga", 0.1667, 0.3333, 0.0977], ["Ga", 0.3333, 0.6667, 0.0977], ["Ga", 0.3333, 0.1667, 0.0977], ["Ga", 0.5, 0.5, 0.0977], ["Ga", 0.6667, 0.8333, 0.0977], ["Ga", 0.5, 0.0, 0.0977], ["Ga", 0.6667, 0.3333, 0.0977], ["Ga", 0.8333, 0.6667, 0.0977], ["Ga", 0.8333, 0.1667, 0.0977], ["N", 0.1667, 0.6667, 0.1097], ["N", 0.3333, 1.0, 0.1097], ["N", 0.1667, 0.1667, 0.1097], ["N", 0.3333, 0.5, 0.1097], ["N", 0.5, 0.8333, 0.1097], ["N", 0.5, 0.3333, 0.1097], ["N", 0.6667, 0.6667, 0.1097], ["N", 0.8333, 1.0, 0.1097], ["N", 0.6667, 0.1667, 0.1097], ["N", 0.8333, 0.5, 0.1097], ["N", 0.0, 0.8333, 0.1097], ["N", 1.0, 0.3333, 0.1097], ["Ga", 0.1667, 0.6667, 0.1465], ["Ga", 0.3333, 1.0, 0.1465], ["Ga", 0.1667, 0.1667, 0.1465], ["Ga", 0.3333, 0.5, 0.1465], ["Ga", 0.5, 0.8333, 0.1465], ["Ga", 0.5, 0.3333, 0.1465], ["Ga", 0.6667, 0.6667, 0.1465], ["Ga", 0.8333, 1.0, 0.1465], ["Ga", 0.6667, 0.1667, 0.1465], ["Ga", 0.8333, 0.5, 0.1465], ["Ga", 0.0, 0.8333, 0.1465], ["Ga", 1.0, 0.3333, 0.1465], ["N", 0.0, 0.5, 0.1586], ["N", 0.1667, 0.8333, 0.1586], ["N", 0.0, 0.0, 0.1586], ["N", 0.1667, 0.3333, 0.1586], ["N", 0.3333, 0.6667, 0.1586], ["N", 0.3333, 0.1667, 0.1586], ["N", 0.5, 0.5, 0.1586], ["N", 0.6667, 0.8333, 0.1586], ["N", 0.5, 0.0, 0.1586], ["N", 0.6667, 0.3333, 0.1586], ["N", 0.8333, 0.6667, 0.1586], ["N", 0.8333, 0.1667, 0.1586], ["Ga", 0.0, 0.5, 0.1954], ["Ga", 0.1667, 0.8333, 0.1954], ["Ga", 0.0, 0.0, 0.1954], ["Ga", 0.1667, 0.3333, 0.1954], ["Ga", 0.3333, 0.6667, 0.1954], ["Ga", 0.3333, 0.1667, 0.1954], ["Ga", 0.5, 0.5, 0.1954], ["Ga", 0.6667, 0.8333, 0.1954], ["Ga", 0.5, 0.0, 0.1954], ["Ga", 0.6667, 0.3333, 0.1954], ["Ga", 0.8333, 0.6667, 0.1954], ["Ga", 0.8333, 0.1667, 0.1954], ["N", 0.1667, 0.6667, 0.2074], ["N", 0.3333, 1.0, 0.2074], ["N", 0.1667, 0.1667, 0.2074], ["N", 0.3333, 0.5, 0.2074], ["N", 0.5, 0.8333, 0.2074], ["N", 0.5, 0.3333, 0.2074], ["N", 0.6667, 0.6667, 0.2074], ["N", 0.8333, 1.0, 0.2074], ["N", 0.6667, 0.1667, 0.2074], ["N", 0.8333, 0.5, 0.2074], ["N", 0.0, 0.8333, 0.2074], ["N", 1.0, 0.3333, 0.2074], ["H", 0.3333, 1.0, 0.2266], ["H", 0.1667, 0.1667, 0.2266], ["H", 0.3333, 0.5, 0.2266], ["H", 0.5, 0.8333, 0.2266], ["H", 0.6667, 0.6667, 0.2266], ["H", 0.6667, 0.1667, 0.2266], ["H", 0.8333, 0.5, 0.2266], ["H", 0.0, 0.8333, 0.2266], ["H", 1.0, 0.3333, 0.2266], ["O", 0.6737, 0.1551, 0.6855], ["O", 0.7791, 0.2657, 0.7534], ["Ba", 0.243, 0.4715, 0.8768], ["Ba", 0.1191, 0.7313, 0.6328], ["O", 0.532, 0.9033, 0.7351], ["Ba", 0.9844, 0.0651, 0.8161], ["O", 0.6633, 0.3114, 0.9652], ["Ba", 0.2676, 0.9282, 0.8075], ["O", 0.1503, 0.2002, 0.8538], ["O", 0.6841, 0.8427, 0.9629], ["Ti", 0.1673, 0.2955, 0.7134], ["Ba", 0.9129, 0.3706, 0.6693], ["O", 0.3527, 0.7598, 0.7794], ["O", 0.9815, 0.8228, 0.6072], ["O", 0.6675, 0.1259, 0.6088], ["O", 0.8444, 0.1903, 0.9642], ["O", 0.6746, 0.8889, 0.5649], ["O", 0.4759, 0.138, 0.5506], ["O", 0.8729, 0.8543, 0.918], ["Ba", 0.8223, 0.6582, 0.8197], ["O", 0.1088, 0.3172, 0.683], ["O", 0.1694, 0.4949, 0.9782], ["O", 0.3933, 0.4967, 0.8085], ["O", 0.5936, 0.4164, 0.7447], ["O", 0.9375, 0.773, 0.7776], ["Ba", 0.8711, 0.0886, 0.5965], ["O", 0.7493, 0.5283, 0.9071], ["Ba", 0.7319, 0.9856, 0.7034], ["Ba", 0.8675, 0.5619, 0.7499], ["Ba", 0.75, 0.3729, 0.8766], ["O", 0.1682, 0.7888, 0.9651], ["O", 0.6015, 0.7531, 0.6801], ["O", 0.0091, 0.1974, 0.7354], ["Ba", 0.3556, 0.6069, 0.6614], ["O", 0.9752, 0.4714, 0.6229], ["O", 0.1338, 0.6422, 0.6808], ["O", 0.8361, 0.3305, 0.5507], ["Ba", 0.7505, 0.3794, 0.5969], ["Ba", 0.3748, 0.3635, 0.7683], ["Ti", 0.6764, 0.1666, 0.9509], ["O", 0.2125, 0.9037, 0.9004], ["Ti", 0.0333, 0.7205, 0.6936], ["Ba", 0.5523, 0.1803, 0.7285], ["O", 0.4793, 0.0585, 0.7735], ["Ba", 0.2706, 0.6747, 0.7306], ["Ba", 0.1302, 0.2667, 0.9476], ["O", 0.3536, 0.4362, 0.616], ["O", 0.0578, 0.7939, 0.8461], ["Ba", 0.1688, 0.5137, 0.8026], ["Ba", 0.4168, 0.6806, 0.9384], ["Ba", 0.539, 0.4112, 0.9371], ["Ba", 0.3931, 0.2905, 0.835], ["Ba", 0.1545, 0.1266, 0.6604], ["Ti", 0.8433, 0.8487, 0.951], ["Ba", 0.414, 0.9175, 0.8762], ["Ba", 0.1802, 0.4984, 0.5934], ["Ba", 0.5236, 0.053, 0.6465], ["O", 0.3683, 0.7865, 0.6261], ["Ba", 0.314, 0.0069, 0.9416], ["O", 0.1304, 0.3043, 0.5636], ["Ba", 0.6751, 0.6848, 0.8828], ["O", 0.3197, 0.2074, 0.9646], ["O", 0.9967, 0.998, 0.9654], ["O", 0.2245, 0.172, 0.7108], ["Ti", 0.0786, 0.6421, 0.8526], ["O", 0.0479, 0.8511, 0.6704], ["O", 0.3578, 0.6693, 0.5639], ["O", 0.6429, 0.5141, 0.6242], ["O", 0.3026, 0.4254, 0.9183], ["Ti", 0.4656, 0.3889, 0.6342], ["O", 0.0626, 0.4782, 0.7557], ["Ba", 0.532, 0.7486, 0.8242], ["O", 0.5259, 0.0091, 0.9648], ["O", 0.7877, 0.8416, 0.8424], ["Ti", 0.9497, 0.2911, 0.758], ["O", 0.8356, 0.668, 0.5627], ["O", 0.6292, 0.4778, 0.8517], ["O", 0.8516, 0.5841, 0.696], ["O", 0.4828, 0.4348, 0.561], ["O", 0.4588, 0.7168, 0.8896], ["O", 0.1586, 0.8298, 0.5637], ["O", 0.0134, 0.9905, 0.5635], ["Ti", 0.512, 0.9149, 0.7691], ["O", 0.6343, 0.165, 0.9188], ["Ba", 0.6874, 0.1951, 0.8047], ["Ba", 0.9932, 0.6663, 0.9246], ["O", 0.9171, 0.0331, 0.64], ["O", 0.9611, 0.2547, 0.7906], ["O", 0.313, 0.4605, 0.725], ["O", 0.042, 0.5537, 0.8831], ["Ba", 0.2929, 0.2154, 0.5818], ["Ba", 0.5763, 0.5308, 0.7043], ["Ba", 0.4588, 0.9181, 0.5834], ["O", 0.957, 0.5103, 0.8311], ["O", 0.2133, 0.1186, 0.7905], ["O", 0.4777, 0.5424, 0.9676], ["O", 0.0974, 0.7787, 0.725], ["Ba", 0.5823, 0.6429, 0.5864], ["O", 0.6494, 0.9521, 0.7918], ["Ti", 0.9952, 0.8239, 0.5746], ["O", 0.4043, 0.2047, 0.6265], ["Ba", 0.8054, 0.7794, 0.6493], ["Ba", 0.0506, 0.9677, 0.8778], ["Ba", 0.079, 0.978, 0.7511], ["O", 0.8368, 0.6907, 0.964], ["O", 0.4286, 0.4055, 0.6663], ["O", 0.4767, 0.0864, 0.836], ["O", 0.2556, 0.6912, 0.8421]]}, "definitions": "The barrier for holes is the channel's valence edge less the insulator's, and that for electrons is the insulator's conduction edge less the channel's. By our own rule, the glass's valence edge passes over one filled level for every 20 anions, which in oxides usually puts it 0.2 to 0.7 eV under the highest, and with nitrogen can put it further. Its conduction edge passes over up to as many empty levels that are spread over fewer than ten atoms.", "run_times": ["r²SCAN and HSE06 on the channel's crystal (4 atoms): 11 s on 16 vCPUs (Intel Xeon).", "melt, quench and vibrations of the glass with PET-MAD, 6 runs (88 atoms): 567 to 1,671 s each on 4 vCPUs (AMD EPYC, Intel Xeon).", "r²SCAN relaxation of the glass in the DFT code, 6 runs (88 atoms): 471 to 1,022 s each on 16 vCPUs (Intel Xeon).", "levels of the glass in the DFT code, once with HSE06 and twice with dielectric-dependent PBE0, 6 runs (88 atoms): 453 to 738 s each on 16 vCPUs (Intel Xeon).", "melt and quench of the insulator on the channel with PET-MAD, 10 runs (276 atoms): 852 to 2,366 s each on 16 vCPUs (AMD EPYC).", "r²SCAN relaxation of the stack in the DFT code, 10 runs (366 atoms): 873 to 1,919 s each on 16 vCPUs (Intel Xeon)."]}